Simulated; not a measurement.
{"molecule": "CuCl(C2Me2)", "what": "How (2-butyne)chlorocopper ionises, takes up an electron and breaks into ions, in the gas", "formula": "C4H6ClCu", "ligands": {"C2Me2": "2-butyne"}, "about": "Each species is calculated as one molecule in vacuum, in its lowest form found. Molecules are chosen to fill series, and some have never been made.", "series": ["The ions of Cu(C2Me2)X, in the gas", "The ions of CuClL (L neutral), in the gas", "Ions by the loss of X from Cu(C2Me2)X, in the gas", "Ions by the loss of Cl from CuClL (L neutral), in the gas", "Ions by the loss of C2Me2 from Cu(C2Me2)X, in the gas", "Ions by the loss of L from CuClL (L neutral), in the gas"], "method": {"program": "PySCF 2.15.1, with density fitting. Our own code converges most of its orbitals, by direct minimisation, moves the atoms, and does some of its sums in a faster order.", "structures": "Relaxed in ωB97X-D3(BJ) and def2-TZVP (def2-SVP on C and H past 12 atoms), with core potentials beyond Kr, and with diffuse s and p functions for an anion. Differences of its forces gave the harmonic vibrations. Hirshfeld's charges and spins rest on spherical, spin-restricted Hartree–Fock atoms in their ground configurations, with fractional fillings.", "search": "A neutral's shapes, conformers and spins were searched with the learned potential OrbMol-v2, and then with DFT. Each ion was relaxed in its likely spins, first in def2-SVP, from the neutral's structure, from forms that the potential proposed and, with up to 8 atoms, from stretched and bent ones. It's the lowest form that any start reached, even if its bonds changed. Other isomers weren't searched for, and may lie lower.", "energies": "Differences of single points on those structures, with all electrons and scalar relativity (X2C), in x2c-TZVPPall with diffuse s, p and d functions (on H, x2c-TZVPall with a diffuse s). Each electronic state is the lowest found in ωB97X-D3(BJ), and the other methods start from it. Open shells are unrestricted, and so is a singlet where that was found to lower it. The main method is ωB97M-V, whose VV10 term is added after convergence, and B2GP-PLYP is a double hybrid. Each species has the spin that is lowest in ωB97M-V, unless all three other functionals put another lower. PBE0, and r²SCAN more so, tend to spread a hole or an extra electron too widely, which makes such ions too stable. An anion counts only if it holds its electron, in ωB97M-V and at its own structure, since the energy of one that doesn't depends on the basis.", "CCSD(T)": "On BHandHLYP's determinant of the same state, in x2c-QZVPPall with diffuse s to f functions (on H, x2c-TZVPPall with diffuse s and p). The empty orbitals are cut to the natural ones with fillings over about 10⁻⁴, and MP2 adds the rest. The valence is correlated, with the outer core of groups 1 to 12 and the filled d shell of groups 13 and 14. It isn't extrapolated to a complete basis.", "shared_terms": "Every method's value includes the same spin–orbit shift, from two-component X2C with Boettger's screening, in a split-valence basis, with 30% exact and 70% non-collinear Slater exchange, whose spin part is scaled where a transition metal's spin would otherwise change. In tests that scaling itself lowered a state by up to 0.14 eV (2% of an ionisation energy), and which states had it isn't recorded. The shift can also miss much of a degenerate level's lowering, which matters most in small radicals of heavy metals. Adiabatic values and thresholds are for 0 K, with the same unscaled zero-point energies. Vertical ones have none. An affinity is positive where the anion lies below the neutral.", "neutrals_whose_search_was_refined_in_PBE0-D3(BJ)_in_dft": ["CuCl(C2Me2)", "CuCl", "MeC≡CMe"]}, "checks_against_measurements": ["On 24 measured vertical ionisation energies of transition metals' compounds (d⁰ and d¹⁰ halides and oxides, metallocenes and two carbonyls), ωB97M-V is off by a mean of 0.22 eV (2.3%), which passes the limit of 5% that was set beforehand, as do its trends. It had no case like this one, so this counts as unchecked.", "On 23 measured adiabatic ionisation energies of transition metals' compounds (small oxides, carbonyls, Cp compounds and three monofluorides), ωB97M-V is off by a mean of 0.22 eV (2.9%), which passes the limit of 5% that was set beforehand, as do its trends. It had no case like this one, so this counts as unchecked.", "On 36 measured adiabatic electron affinities of transition metals' compounds (mostly oxides and carbonyls, with only two halides), ωB97M-V is off by a mean of 0.20 eV (9.8%), which passes the limit of 12% that was set beforehand, as do its trends. It had no case like this one, so this counts as unchecked.", "On 14 measured vertical detachment energies (two thirds of them of metal halides' closed-shell anions), ωB97M-V is off by a mean of 0.13 eV (2.7%), but that is too few to judge. It gave no value for 1 more. Its mean signed error is -2.0%, and its largest is 0.22 eV. Its differences between related molecules are 17% off, and 5 of the 5 that are clearly not zero have the right sign. The other methods' mean errors are PBE0-D3(BJ) 11.1% on 14, r²SCAN-D4 15.0% on 14, B2GP-PLYP-D3(BJ) 5.4% on 14, CCSD(T) 1.2% on 14.", "On 16 measured thresholds of dissociative ionisation (of halomethanes, three hydrides and three carbonyls), ωB97M-V is off by a mean of 0.25 eV (2.1%), which passes the limit of 3% that was set beforehand, as do its trends. It had no case like this one, so this counts as unchecked.", "Vertical affinities and the other thresholds have no check of their own."], "check_of_the_search": "120 of these molecules, of up to 25 atoms, were drawn at random and calculated again from other starts, with twice the search. Of 63 main-group ones, 59 kept their ionisation energies and adiabatic affinity within 0.05 eV (about 0.5% of an ionisation energy), and in 1 a value changed by over 0.2 eV or only one search found the ion. Of 57 with a transition metal, 54 kept their ionisation energies and adiabatic affinity within 0.05 eV (about 0.5% of an ionisation energy), and in none a value changed by over 0.2 eV or only one search found the ion.", "check_in_a_second_code": "Psi4 1.11 repeated ωB97M-V's single points for 56 small molecules drawn at random, from its own first guess and with no search for the electronic state. Of 99 adiabatic ionisation energies and affinities, 88 agree within 0.02 eV (about 0.2% of an ionisation energy, or 1% of an affinity), and 9 differ by over 0.1 eV. In 8 of those Psi4's total energies are the higher, as they would be if it stopped in a higher state. The median difference is 0.3 meV. ", "doubts": ["Some of these results are doubtful; see the notes after them."], "ionisation": {"vertical_ionisation_energy": {"eV": {"ωB97M-V": 8.95, "PBE0-D3(BJ)": 8.73, "r²SCAN-D4": 8.53, "B2GP-PLYP-D3(BJ)": 9.95, "CCSD(T)": 9.25}, "agreement": "They agree on its sign, and span 1.42 eV (16% of ωB97M-V's).", "of_which_eV": {"spin–orbit": -0.01}}, "adiabatic_ionisation_energy": {"eV": {"ωB97M-V": 8.89, "PBE0-D3(BJ)": 8.68, "r²SCAN-D4": 8.5, "B2GP-PLYP-D3(BJ)": 9.86, "CCSD(T)": 9.18}, "agreement": "They agree on its sign, and span 1.36 eV (15% of ωB97M-V's).", "of_which_eV": {"zero-point": -0.01, "spin–orbit": -0.01}}, "the_ion's_relaxation_from_the_neutral's_structure_in_ωB97M-V_eV": -0.05, "the_orbital_that_is_emptied_in_ωB97M-V": {"percent_on": {"Cl 3p": 46, "Cu 3d": 44, "C 2p": 8}, "rms_radius_Å": 1.7, "without_that_electron_it_is_a": "doublet"}}, "attachment": {"adiabatic_electron_affinity": {"eV": {"ωB97M-V": 0.45, "PBE0-D3(BJ)": 0.56, "r²SCAN-D4": 0.6, "B2GP-PLYP-D3(BJ)": 0.42, "CCSD(T)": 0.5}, "agreement": "They agree on its sign, and span 0.18 eV (40% of ωB97M-V's).", "of_which_eV": {"zero-point": 0.06, "spin–orbit": 0.0}}, "anion's_vertical_detachment_energy": {"eV": {"ωB97M-V": 2.34, "PBE0-D3(BJ)": 2.38, "r²SCAN-D4": 2.36, "B2GP-PLYP-D3(BJ)": 2.24, "CCSD(T)": 2.21}, "agreement": "They agree on its sign, and span 0.17 eV (7% of ωB97M-V's).", "of_which_eV": {"spin–orbit": 0.0}}, "the_extra_electron's_orbital_in_the_relaxed_anion_in_ωB97M-V": {"percent_on": {"C 2p": 62, "Cu 4s": 15, "C 2s": 7, "H 1s": 7, "beyond the free atoms' filled and partly filled shells": 6}, "rms_radius_Å": 2.0, "without_that_electron_it_is_a": "singlet"}, "notes": ["At the neutral's structure, CuCl(C2Me2)⁻ isn't bound in these calculations, so no vertical affinity is given.", "With its dipole of 7.4 D in ωB97M-V, the neutral probably does hold an electron at its own structure, in a diffuse orbital, by up to a few tenths of an eV."]}, "breaking": {"a_threshold_is": "The least energy that an electron has to bring, for two parts at rest in their lowest forms. An ion can appear later than that, since no barrier or rate of breaking is calculated, and attachment happens only at the molecule's resonances, which aren't calculated either. A negative threshold means that the step gives out energy. To break a bond into neutrals or an ion pair, an electron usually has to excite the molecule first, which can take several eV more than the energy given. Only the breaks that are listed were calculated, and another, such as one within a ligand or the loss of H2 or HX, may need less.", "breaks": [{"parts": [{"species": "Cu(C2Me2)", "name": "(2-butyne)copper", "spins": {"Cu(C2Me2)": "doublet", "Cu(C2Me2)⁺": "singlet", "Cu(C2Me2)⁻": "singlet"}, "in_ωB97M-V_eV": {"adiabatic ionisation energy": 5.59, "adiabatic electron affinity, to Cu(C2Me2)⁻ (as loosely held pieces)": 0.84}, "notes": ["Cu(C2Me2)⁻ has 2 stretched or broken Cu–C bonds (5.42, 6.62 Å). Without the long bonds, its pieces are Cu (Hirshfeld charge -0.89) and C4H6 (Hirshfeld charge -0.11).", "In the search's def2-SVP, the lowest form with the neutral's bonds is a triplet 0.7 eV higher, which may not be a minimum."]}, {"species": "Cl", "name": "chlorine atom", "spins": {"Cl": "doublet", "Cl⁺": "triplet", "Cl⁻": "singlet"}, "in_ωB97M-V_eV": {"adiabatic ionisation energy": 12.99, "adiabatic electron affinity": 3.59}}], "thresholds": [{"bond dissociation energy at 0 K": "CuCl(C2Me2) → Cu(C2Me2) + Cl", "eV": {"ωB97M-V": 5.07, "PBE0-D3(BJ)": 5.0, "r²SCAN-D4": 5.18, "B2GP-PLYP-D3(BJ)": 5.09, "CCSD(T)": 5.16}, "agreement": "They agree on its sign, and span 0.18 eV (4% of ωB97M-V's).", "of_which_eV": {"zero-point": -0.06, "spin–orbit": -0.04}}, {"dissociative ionisation": "e⁻ + CuCl(C2Me2) → Cu(C2Me2)⁺ + Cl + 2 e⁻", "eV": {"ωB97M-V": 10.66, "PBE0-D3(BJ)": 10.7, "r²SCAN-D4": 11.05, "B2GP-PLYP-D3(BJ)": 10.76, "CCSD(T)": 10.84}, "agreement": "They agree on its sign, and span 0.39 eV (4% of ωB97M-V's).", "of_which_eV": {"zero-point": -0.04, "spin–orbit": -0.04}, "dissociation_energy_of_CuCl(C2Me2)⁺_into_these_in_ωB97M-V_eV": 1.78}, {"dissociative ionisation": "e⁻ + CuCl(C2Me2) → Cu(C2Me2) + Cl⁺ + 2 e⁻", "eV": {"ωB97M-V": 18.06, "PBE0-D3(BJ)": 17.98, "r²SCAN-D4": 18.2, "B2GP-PLYP-D3(BJ)": 17.98, "CCSD(T)": 18.07}, "agreement": "They agree on its sign, and span 0.22 eV (1% of ωB97M-V's).", "of_which_eV": {"zero-point": -0.06, "spin–orbit": -0.01}, "dissociation_energy_of_CuCl(C2Me2)⁺_into_these_in_ωB97M-V_eV": 9.17}, {"dissociative attachment": "e⁻ + CuCl(C2Me2) → Cu(C2Me2)⁻ (as loosely held pieces) + Cl", "eV": {"ωB97M-V": 4.23, "PBE0-D3(BJ)": 4.18, "r²SCAN-D4": 4.49, "B2GP-PLYP-D3(BJ)": 4.31, "CCSD(T)": 4.27}, "agreement": "They agree on its sign, and span 0.31 eV (7% of ωB97M-V's).", "of_which_eV": {"zero-point": -0.07, "spin–orbit": -0.04}, "dissociation_energy_of_CuCl(C2Me2)⁻_into_these_in_ωB97M-V_eV": 4.69}, {"dissociative attachment": "e⁻ + CuCl(C2Me2) → Cu(C2Me2) + Cl⁻", "eV": {"ωB97M-V": 1.49, "PBE0-D3(BJ)": 1.48, "r²SCAN-D4": 1.6, "B2GP-PLYP-D3(BJ)": 1.58, "CCSD(T)": 1.64}, "agreement": "They agree on its sign, and span 0.16 eV (11% of ωB97M-V's).", "of_which_eV": {"zero-point": -0.06, "spin–orbit": 0.0}, "dissociation_energy_of_CuCl(C2Me2)⁻_into_these_in_ωB97M-V_eV": 1.94}, {"ion pair": "e⁻ + CuCl(C2Me2) → Cu(C2Me2)⁺ + Cl⁻ + e⁻", "eV": {"ωB97M-V": 7.08, "PBE0-D3(BJ)": 7.18, "r²SCAN-D4": 7.48, "B2GP-PLYP-D3(BJ)": 7.26, "CCSD(T)": 7.32}, "agreement": "They agree on its sign, and span 0.40 eV (6% of ωB97M-V's).", "of_which_eV": {"zero-point": -0.04, "spin–orbit": 0.0}}]}, {"parts": [{"species": "CuCl", "name": "copper monochloride", "spins": {"CuCl": "singlet", "CuCl⁺": "doublet", "CuCl⁻": "doublet"}, "in_ωB97M-V_eV": {"adiabatic ionisation energy": 10.04, "adiabatic electron affinity": 1.28}}, {"species": "MeC≡CMe", "name": "2-butyne", "spins": {"MeC≡CMe": "singlet", "MeC≡CMe⁺": "doublet"}, "in_ωB97M-V_eV": {"adiabatic ionisation energy": 9.22}, "notes": ["No form of MeC≡CMe⁻ was found that holds its electron and lies less than 1 eV above MeC≡CMe, in ωB97X-D3(BJ) and without zero-point energy."]}], "thresholds": [{"bond dissociation energy at 0 K": "CuCl(C2Me2) → CuCl + MeC≡CMe", "eV": {"ωB97M-V": 1.69, "PBE0-D3(BJ)": 1.82, "r²SCAN-D4": 2.14, "B2GP-PLYP-D3(BJ)": 1.88, "CCSD(T)": 1.95}, "agreement": "They agree on its sign, and span 0.45 eV (27% of ωB97M-V's).", "of_which_eV": {"zero-point": -0.05, "spin–orbit": 0.0}}, {"dissociative ionisation": "e⁻ + CuCl(C2Me2) → CuCl⁺ + MeC≡CMe + 2 e⁻", "eV": {"ωB97M-V": 11.73, "PBE0-D3(BJ)": 11.76, "r²SCAN-D4": 11.97, "B2GP-PLYP-D3(BJ)": 12.01, "CCSD(T)": 12.08}, "agreement": "They agree on its sign, and span 0.35 eV (3% of ωB97M-V's).", "of_which_eV": {"zero-point": -0.05, "spin–orbit": -0.05}, "dissociation_energy_of_CuCl(C2Me2)⁺_into_these_in_ωB97M-V_eV": 2.84}, {"dissociative ionisation": "e⁻ + CuCl(C2Me2) → CuCl + MeC≡CMe⁺ + 2 e⁻", "eV": {"ωB97M-V": 10.91, "PBE0-D3(BJ)": 10.93, "r²SCAN-D4": 11.12, "B2GP-PLYP-D3(BJ)": 11.24, "CCSD(T)": 11.47}, "agreement": "They agree on its sign, and span 0.56 eV (5% of ωB97M-V's).", "of_which_eV": {"zero-point": -0.15, "spin–orbit": 0.0}, "dissociation_energy_of_CuCl(C2Me2)⁺_into_these_in_ωB97M-V_eV": 2.02}, {"dissociative attachment": "e⁻ + CuCl(C2Me2) → CuCl⁻ + MeC≡CMe", "eV": {"ωB97M-V": 0.41, "PBE0-D3(BJ)": 0.42, "r²SCAN-D4": 0.57, "B2GP-PLYP-D3(BJ)": 0.56, "CCSD(T)": 0.62}, "agreement": "They agree on its sign, and span 0.21 eV (51% of ωB97M-V's).", "of_which_eV": {"zero-point": -0.05, "spin–orbit": 0.0}, "dissociation_energy_of_CuCl(C2Me2)⁻_into_these_in_ωB97M-V_eV": 0.86}, {"ion pair": "e⁻ + CuCl(C2Me2) → CuCl⁻ + MeC≡CMe⁺ + e⁻", "eV": {"ωB97M-V": 9.63, "PBE0-D3(BJ)": 9.54, "r²SCAN-D4": 9.56, "B2GP-PLYP-D3(BJ)": 9.91, "CCSD(T)": 10.14}, "agreement": "They agree on its sign, and span 0.60 eV (6% of ωB97M-V's).", "of_which_eV": {"zero-point": -0.16, "spin–orbit": 0.0}}]}], "notes": ["In ωB97M-V the lowest dissociative ionisation here is e⁻ + CuCl(C2Me2) → Cu(C2Me2)⁺ + Cl + 2 e⁻, at 10.66 eV. It's the lowest in the other methods too.", "In ωB97M-V the lowest dissociative attachment here is e⁻ + CuCl(C2Me2) → CuCl⁻ + MeC≡CMe, at 0.41 eV. It's the lowest in the other methods too."]}, "structures": [{"species": "CuCl(C2Me2)", "spin": "singlet", "in_ωB97X-D3(BJ)": {"parts": [{"part": "Cu", "count": 1, "Hirshfeld_charge_e": 0.36}, {"part": "Cl", "count": 1, "distances_Å": {"Cu–Cl": 2.099}, "Hirshfeld_charge_e": -0.46}, {"part": "C2Me2", "count": 1, "distances_Å": {"Cu–C": [2.038, 2.038]}, "Hirshfeld_charge_e": 0.1}], "angles_degrees": {"C2Me2–Cu–Cl": [180]}, "zero_point_energy_eV": 2.386, "atoms_Å": "Cu 0.000 0.000 0.000; Cl -1.213 -0.878 1.470; C 2.347 -0.818 -1.719; C 1.436 0.296 -1.415; C 0.799 1.334 -1.316; C 0.200 2.676 -1.385; H 3.049 -0.515 -2.499; H 2.911 -1.106 -0.831; H 1.788 -1.687 -2.067; H 0.275 3.180 -0.420; H -0.854 2.613 -1.658; H 0.723 3.273 -2.135"}}, {"species": "CuCl(C2Me2)⁺", "spin": "doublet", "⟨S²⟩_in_ωB97M-V": 0.76, "starts_relaxed": {"by the learned potential": 22, "by DFT": 2}, "in_ωB97X-D3(BJ)": {"parts": [{"part": "Cu", "count": 1, "Hirshfeld_charge_e": 0.64, "Hirshfeld_spin": 0.41}, {"part": "Cl", "count": 1, "distances_Å": {"Cu–Cl": 2.045}, "Hirshfeld_charge_e": -0.01, "Hirshfeld_spin": 0.52}, {"part": "C2Me2", "count": 1, "distances_Å": {"Cu–C": [2.076, 2.076]}, "Hirshfeld_charge_e": 0.38, "Hirshfeld_spin": 0.07}], "angles_degrees": {"C2Me2–Cu–Cl": [180]}, "zero_point_energy_eV": 2.373, "atoms_Å": "Cu 0.000 0.000 0.000; Cl -1.098 -0.831 1.513; C 2.263 -0.848 -1.834; C 1.375 0.285 -1.528; C 0.734 1.324 -1.420; C 0.102 2.652 -1.466; H 2.924 -0.546 -2.650; H 2.873 -1.112 -0.970; H 1.689 -1.719 -2.153; H 0.221 3.177 -0.518; H -0.960 2.571 -1.705; H 0.594 3.231 -2.251"}}, {"species": "CuCl(C2Me2)⁻", "spin": "doublet", "⟨S²⟩_in_ωB97M-V": 0.76, "starts_relaxed": {"by the learned potential": 18, "by DFT": 3}, "in_ωB97X-D3(BJ)": {"parts": [{"part": "Cu", "count": 1, "Hirshfeld_charge_e": 0.17, "Hirshfeld_spin": 0.08}, {"part": "Cl", "count": 1, "distances_Å": {"Cu–Cl": 2.168}, "Hirshfeld_charge_e": -0.57, "Hirshfeld_spin": 0.01}, {"part": "C2Me2", "count": 1, "distances_Å": {"Cu–C": [1.945, 2.782]}, "Hirshfeld_charge_e": -0.6, "Hirshfeld_spin": 0.91}], "angles_degrees": {"C2Me2–Cu–Cl": [165]}, "zero_point_energy_eV": 2.324, "atoms_Å": "Cu 0.000 0.000 0.000; Cl -0.467 -1.942 -0.842; C 1.342 2.677 -1.513; C 0.946 2.615 -0.080; C 0.425 1.748 0.739; C 0.149 2.045 2.201; H 2.411 2.891 -1.624; H 1.135 1.723 -2.018; H 0.798 3.465 -2.045; H -0.915 1.913 2.427; H 0.439 3.066 2.480; H 0.689 1.343 2.846"}}], "notes_on_the_results": {"doubts": ["ωB97M-V is 0.56 eV from CCSD(T) for e⁻ + CuCl(C2Me2) → CuCl + MeC≡CMe⁺ + 2 e⁻ (and over 0.35 eV for 2 more thresholds), so the main value is unsure.", "The double hybrid lies 1.00 eV outside the other functionals' range for the vertical ionisation energy (and over 0.6 eV for the adiabatic ionisation energy). Either side may be wrong, as where one determinant describes a species badly."]}, "run_times": ["ωB97X-D3(BJ) relaxations of a neutral species, with its vibrations, and its single points in four functionals and with spin–orbit coupling, and its ions at that structure, its Hartree–Fock orbitals and its dipole in small fields, in PySCF (12 atoms): 663 s on 8 vCPUs (AMD EPYC).", "CCSD(T) in a quadruple-zeta basis, in PySCF, 5 runs (12 atoms): 280 to 3,104 s each on 32 vCPUs (AMD EPYC, Intel Xeon).", "search over the ions' shapes, conformers and spins, with the learned potential OrbMol-v2, 3 runs (10 to 12 atoms): 30 to 61 s each on 4 vCPUs (AMD EPYC, Intel Xeon).", "ωB97X-D3(BJ) relaxations of a cation, with its vibrations, and its single points in four functionals and with spin–orbit coupling, in PySCF (12 atoms): 736 s on 8 vCPUs (AMD EPYC).", "ωB97X-D3(BJ) relaxations of an anion, with its vibrations, and its single points in four functionals and with spin–orbit coupling, in PySCF (12 atoms): 1,070 s on 8 vCPUs (AMD EPYC).", "search over shapes, conformers and spins, with the learned potential OrbMol-v2 (11 atoms): 30 s on 4 vCPUs (AMD EPYC).", "ωB97X-D3(BJ) relaxations of a neutral species, with its vibrations, and its single points in four functionals and with spin–orbit coupling, and its ions at that structure, its Hartree–Fock orbitals and its dipole in small fields, in PySCF, 4 runs (1 to 11 atoms): 20 to 922 s each on 4 vCPUs (AMD EPYC).", "CCSD(T) in a quadruple-zeta basis, in PySCF, 6 runs (11 atoms): 232 to 1,540 s each on 16 vCPUs (AMD EPYC, Intel Xeon).", "ωB97X-D3(BJ) relaxations of a cation, with its vibrations, and its single points in four functionals and with spin–orbit coupling, in PySCF, 4 runs (1 to 11 atoms): 14 to 668 s each on 4 vCPUs (AMD EPYC).", "ωB97X-D3(BJ) relaxations of an anion, with its vibrations, and its single points in four functionals and with spin–orbit coupling, in PySCF, 3 runs (1 to 11 atoms): 13 to 1,385 s each on 4 vCPUs (AMD EPYC).", "CCSD(T) in a quadruple-zeta basis, in PySCF, 3 runs (1 atoms): 6 to 10 s each on 4 vCPUs (AMD EPYC).", "CCSD(T) in a quadruple-zeta basis, in PySCF, 5 runs (2 to 10 atoms): 75 to 178 s each on 8 vCPUs (AMD EPYC, Intel Xeon).", "ωB97X-D3(BJ) relaxations of an anion, in PySCF (10 atoms): 78 s on 4 vCPUs (AMD EPYC)."]}